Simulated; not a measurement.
{"formula": "TiTcCoGe", "space_group": "F-43m", "property": "refractive index and optical absorption", "method": {"name": "r²SCAN by independent particles, moved to HSE06's gap, without excitons, local fields, phonons or spin–orbit coupling", "program": "dft"}, "notes": ["Optical spectrum by independent particles, in the DFT code with r²SCAN, without excitons, local fields, phonons or spin–orbit coupling. Every transition is moved up by 0.75 eV, which makes the least direct gap 0.89 eV, as in HSE06. That is also its band gap.", "The remaining notes are on the crystal's structure and ground state.", "r²SCAN puts the magnetic metals Cr, Fe and Co too low in energy beside many of their compounds, so one that has been made can seem unstable, most of all where that element is among its competing phases.", "In an intermetallic compound, boride, carbide or silicide of a transition metal, the gap in r²SCAN can be too wide as well as too narrow."], "caution": "Some of these results are doubtful; see the notes after them.", "structure": {"cell": {"a": 5.943}, "sites": [["Ti", "4a", 0, 0, 0], ["Tc", "4c", 0.25, 0.25, 0.25], ["Co", "4d", 0.75, 0.75, 0.75], ["Ge", "4b", 0.5, 0.5, 0.5]], "relaxed_in": "r²SCAN", "starting_structure": "a calculated one from the Open Quantum Materials Database"}, "values": {"refractive_index_at_589_nm": null, "onset_of_direct_absorption_at_1_per_μm_eV": null}, "ground_state": {"method": "r²SCAN", "program": "dft", "energy_above_hull_meV_per_atom": 69, "magnetic_order": "none"}, "notes_on_the_results": {"notes": ["The unshifted direct gap is under 0.15 eV. The dipoles grow as one over that gap, and a shift doesn't shrink them, so the absorption near the edge can be far too high. So none of the figures in these notes is given as a value.", "The transition across r²SCAN's least direct gap, at Γ, is allowed: its Kane energy 2|p|²/m is 1.14 eV, as a mean over polarisations. Both ends of the gap are degenerate there, and the Kane energy is for one state at one end, summed over those at the other. If their numbers differ, that one state is at the end with fewer.", "Averaged over polarisations, absorption reaches 1 per μm (10⁴ cm⁻¹) at 0.89 eV, which is at the band gap of 0.89 eV, and 10 per μm at 1.06 eV. At 589 nm (2.10 eV) it is 27 per μm.", "Up to 8 eV, the mean ε₂, smoothed by 0.1 eV, has peaks of 9.7 at 1.1 eV, 36 at 2.8 eV and 33 at 3.3 eV.", "With the ions held, the mean permittivity is 27.04 in the static limit, for a long-wave index of 5.20. At 589 nm the refractive index is 6.09. That photon's energy lies above the direct gap, so the index there is the real part of a complex one, and can change fast with the wavelength. The index doesn't rise from 656 nm to 486, where it is 6.03 and 5.77, so it has no Abbe number.", "Sunlight (AM1.5G) offers 52.1 mA/cm² above the band gap of 0.89 eV, of which a film 500 nm thick on a mirror, with no reflection at its front, absorbs 52.1. With only the radiative loss of a perfect absorber with that gap, the film's efficiency would be 28.8%.", "The shift exceeds the gap that it corrects, so the strength of the absorption near the edge is uncertain."], "on_the_method": {"known_error": "Our tests don't cover a spectrum that fails its checks."}}, "run_times": {"this_property": ["HSE06 single point with band energies, 2 runs (4 atoms, 7×7×7 k-mesh, bands at 2 k-points): 9 to 13 s each on 16 vCPUs.", "r²SCAN single point with independent-particle optics (4 atoms, 9×9×9 k-mesh, 57 bands, k·p interpolation between the k-points): 30 s on 4 vCPUs (Intel Xeon).", "r²SCAN single point with independent-particle optics (4 atoms, 9×9×9 k-mesh, 1 k-point for the optics, 21 empty bands): 12 s on 4 vCPUs (Intel Xeon).", "Together these used 8.7 vCPU-minutes."]}}